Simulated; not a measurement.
{"formula": "C10H8F6N8O", "space_group": "Cc", "property": "spin–orbit splittings at the band edges", "method": {"name": "r²SCAN with spin–orbit coupling", "program": "dft", "known_error": "In our tests on 11 semiconductors with no atom heavier than tellurium, r²SCAN's split-off energies were typically 5% under the measured ones (in Carrier and Wei, arXiv:cond-mat/0403409), while its gaps are usually too narrow, and its spin splittings have had only one test against measurement (Sakano et al., arXiv:1205.3005)."}, "notes": ["The bands, and so the gap, were made self-consistent with spin–orbit coupling, with no atom moved.", "Coordinates of k are in the reciprocal axes of the conventional cell.", "The remaining notes are on the crystal's structure and ground state.", "In a crystal of molecules, the gap in r²SCAN+rVV10 was typically 35 to 45% narrower than by G₀W₀ in our tests."], "caution": "The crystal's structure or ground state is in some doubt; see the notes after the results.", "structure": {"cell": {"a": 4.948, "b": 21.439, "c": 12.326, "beta": 91.82}, "sites": [["C", "4a", 0, 0.0262, 0], ["C", "4a", 0.0885, 0.2909, 0.3117], ["C", "4a", 0.1395, 0.3959, 0.2645], ["C", "4a", 0.1086, 0.1272, 0.3396], ["C", "4a", 0.1423, 0.1947, 0.3112], ["C", "4a", 0.3484, 0.3808, 0.1988], ["C", "4a", 0.4464, 0.319, 0.1867], ["C", "4a", 0.4398, 0.4069, 0.5198], ["C", "4a", 0.4702, 0.309, 0.5208], ["C", "4a", 0.5358, 0.0394, 0.7742], ["H", "4a", 0.1604, 0.4934, 0.231], ["H", "4a", 0.1929, 0.2598, 0.9534], ["H", "4a", 0.1378, 0.3013, 0.6278], ["H", "4a", 0.3303, 0.0369, 0.7399], ["H", "4a", 0.3593, 0.1396, 0.8769], ["H", "4a", 0.4441, 0.4168, 0.1526], ["H", "4a", 0.4227, 0.2156, 0.5338], ["H", "4a", 0.5267, 0.0253, 0.8589], ["O", "4a", 0.135, 0.1998, 0.6333], ["N", "4a", 0.0865, 0.1405, 0.9776], ["N", "4a", 0.2966, 0.276, 0.2471], ["N", "4a", 0.2657, 0.3277, 0.5837], ["N", "4a", 0.2447, 0.3909, 0.5835], ["N", "4a", 0.3324, 0.2133, 0.2461], ["N", "4a", 0.4863, 0.2603, 0.8543], ["N", "4a", 0.5139, 0.1491, 0.8232], ["N", "4a", 0.5428, 0.2496, 0.5056], ["F", "4a", 0.207, 0.0902, 0.2633], ["F", "4a", 0.2414, 0.1138, 0.4341], ["F", "4a", 0.2191, 0.0064, 0.0579], ["F", "4a", 0.3476, 0.3866, 0.8522], ["F", "4a", 0.2924, 0.4896, 0.0261], ["F", "4a", 0.5509, 0.4844, 0.3949]], "relaxed_in": "r²SCAN+rVV10", "starting_structure": "a measured one from the Crystallography Open Database"}, "values": {"r²SCAN_gap_without_the_coupling_eV": 3.15, "r²SCAN_gap_with_the_coupling_eV": 3.15, "valence_top_at": "zone-boundary point k = (0.5, 0.5, −0.5)", "conduction_bottom_at": "zone-boundary point k = (0.5, 0.5, 0)", "valence_spin_splitting_meV": 0, "valence_spin_splitting_coefficient_α_eV_Å": "under 0.05", "conduction_spin_splitting_meV": 0, "conduction_spin_splitting_coefficient_α_eV_Å": "under 0.05"}, "ground_state": {"method": "r²SCAN+rVV10", "program": "dft", "energy_above_hull_meV_per_atom": 219, "magnetic_order": "none"}, "notes_on_the_results": {"notes": ["Without the coupling, neither edge is a threefold level that lies clear of the other bands, so no split-off energy is given.", "Spins at the valence edge: the band's two branches lie within 1 meV of each other. Near the zone-boundary point k = (0.5, 0.5, −0.5) they have no splitting that is linear in k, or one with a coefficient under 0.05 eV Å.", "Spins at the conduction edge: the band's two branches lie within 1 meV of each other. Near the zone-boundary point k = (0.5, 0.5, 0) they have no splitting that is linear in k, or one with a coefficient under 0.05 eV Å.", "The remaining notes are on the crystal's structure and ground state.", "The crystal's relaxation moved far from the starting structure.", "Its volume ends 6% smaller than in the measured structure from which it began. The calculation leaves out thermal and zero-point expansion."]}, "run_times": {"this_property": ["r²SCAN single point, 2 runs (66 atoms): 7 s (20 k-points) and 85 s (81 k-points) on 16 vCPUs.", "r²SCAN single point with band energies, 2 runs (66 atoms, 20 k-points): 34 s (bands at 15 k-points) and 42 s (bands at 35 k-points) on 16 vCPUs (Intel Xeon).", "r²SCAN+SOC single point with band energies (66 atoms, 20 k-points, with a search for the band edges over many further k-points): 4.0 min on 16 vCPUs (Intel Xeon).", "Together these used 1.8 vCPU-hours."]}}